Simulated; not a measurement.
{"formula": "Hf2ON2", "space_group": "P1", "property": "refractive index and optical absorption", "method": {"name": "r²SCAN by independent particles, moved to HSE06's gap, without excitons, local fields, phonons or spin–orbit coupling", "program": "dft", "known_error": "In our tests on 54 crystals with direct gaps over 1.2 eV, it missed the refractive index measured below the gap by 3% on average, while Abbe numbers were about a quarter too high, and absorption near the edge was often only half the measured."}, "notes": ["The onsets share the error of HSE06's gap. In our tests on 150 semiconductors to which it gave 1 to 4 eV, HSE06 missed the measured gap by 0.3 eV on average, and was up to about 1 eV too narrow in ionic ones.", "The remaining notes are on the crystal's structure and ground state.", "The gap in r²SCAN is typically 20 to 30% too narrow, by our tests."], "values": {"refractive_index_at_long_wavelengths": 2.47, "electronic_permittivity": 6.12, "refractive_index_at_589_nm": 2.57, "refractive_index_at_589_nm_by_polarisation": {"at 11° from c": 2.56, "nearly perpendicular to the ac plane": 2.56, "at 30° from a": 2.59}, "birefringence_at_long_wavelengths": 0.027, "birefringence_at_589_nm": 0.03, "abbe_number": 21, "onset_of_direct_absorption_at_1_per_μm_eV": 3.77, "onset_above_band_gap_eV": 0.56, "onset_of_direct_absorption_at_10_per_μm_eV": 4.24, "direct_absorption_at_589_nm_per_μm": 0, "efficiency_of_an_ideal_solar_cell_0.5_μm_thick_by_direct_absorption_percent": 0.6}, "structure": {"cell": {"a": 8.698, "b": 8.701, "c": 8.708, "alpha": 109.4, "beta": 109.53, "gamma": 109.43}, "sites": [["Hf", "1a", 0, 0, 0], ["Hf", "1a", 0.0003, 0.4988, 0.5009], ["Hf", "1a", 0.0344, 0.7406, 0.2729], ["Hf", "1a", 0.2194, 0.9568, 0.745], ["Hf", "1a", 0.2521, 0.2051, 0.4489], ["Hf", "1a", 0.2537, 0.7054, 0.961], ["Hf", "1a", 0.295, 0.5288, 0.2456], ["Hf", "1a", 0.4754, 0.2478, 0.2118], ["Hf", "1a", 0.5093, 0.9967, 0.4893], ["Hf", "1a", 0.517, 0.4935, 0.0045], ["Hf", "1a", 0.5349, 0.7457, 0.7899], ["Hf", "1a", 0.7242, 0.4474, 0.744], ["Hf", "1a", 0.7468, 0.271, 0.0279], ["Hf", "1a", 0.7627, 0.78, 0.5295], ["Hf", "1a", 0.7833, 0.0215, 0.2396], ["Hf", "1a", 0.9593, 0.2307, 0.707], ["O", "1a", 0.0412, 0.4783, 0.2586], ["O", "1a", 0.0583, 0.2698, 0.5133], ["O", "1a", 0.2305, 0.4444, 0.9603], ["O", "1a", 0.2417, 0.9545, 0.006], ["O", "1a", 0.2792, 0.0042, 0.5434], ["O", "1a", 0.4547, 0.4559, 0.7199], ["O", "1a", 0.4911, 0.7478, 0.5279], ["O", "1a", 0.7694, 0.7133, 0.751], ["N", "1a", 0.0183, 0.0378, 0.7728], ["N", "1a", 0.2254, 0.2646, 0.2304], ["N", "1a", 0.2642, 0.7612, 0.2222], ["N", "1a", 0.2782, 0.7323, 0.7202], ["N", "1a", 0.4671, 0.2165, 0.9463], ["N", "1a", 0.5105, 0.227, 0.4607], ["N", "1a", 0.5352, 0.759, 0.0387], ["N", "1a", 0.5472, 0.5265, 0.2664], ["N", "1a", 0.732, 0.9792, 0.4498], ["N", "1a", 0.7351, 0.2541, 0.271], ["N", "1a", 0.7412, 0.2135, 0.7655], ["N", "1a", 0.7618, 0.0201, 0.9773], ["N", "1a", 0.7771, 0.5358, 0.0278], ["N", "1a", 0.958, 0.7177, 0.4792], ["N", "1a", 0.9708, 0.5035, 0.7343], ["N", "1a", 0.9977, 0.9504, 0.2273]], "relaxed_in": "r²SCAN", "starting_structure": "a calculated one from the Materials Project"}, "ground_state": {"method": "r²SCAN", "program": "dft", "energy_above_hull_meV_per_atom": 0, "magnetic_order": "none"}, "notes_on_the_results": {"notes": ["Every transition is moved up by 0.74 eV, which makes the least direct gap 3.21 eV, as in HSE06. That is also its band gap.", "The transition across r²SCAN's least direct gap, at Γ, is weak: its Kane energy 2|p|²/m is 0.02 eV, as a mean over polarisations. The first transition at that point whose mean Kane energy is 1 eV or more lies 1.36 eV higher.", "Direct absorption that is under 1 per μm, but can still matter in a thick piece, begins at the least direct gap of 3.21 eV.", "Some polarisation reaches 1 per μm at 3.72 eV, and at 3.86 eV all of them do, a spread of 0.14 eV. The first polarisation lies at 14° from c and the last at 56° from a, 90° apart.", "Up to 10 eV, the mean ε₂, smoothed by 0.1 eV, has a peak of 7.5 at 5.4 eV."]}, "run_times": {"this_property": ["HSE06 single point with band energies (40 atoms, 3×3×3 k-mesh, bands at 8 k-points): 2.4 min on 32 vCPUs (AMD EPYC).", "r²SCAN single point with independent-particle optics (40 atoms, 48 k-points, 464 bands, k·p interpolation between the k-points): 3.0 min on 16 vCPUs (AMD EPYC).", "r²SCAN single point with independent-particle optics (40 atoms, 48 k-points, 1 k-point for the optics, 135 empty bands): 1.7 min on 16 vCPUs (AMD EPYC).", "Together these used 2.5 vCPU-hours."]}}